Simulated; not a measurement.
{"formula": "Ge2TeSe", "space_group": "Pm", "property": "core-level shift in X-ray photoemission", "of": {"line": "Te 3d", "reference": "NiTe₂, in space group 164"}, "method": {"name": "r²SCAN without spin–orbit coupling, with a core electron lifted to the Fermi level on one atom in a supercell of 32 atoms, and the valence electrons relaxed (ΔSCF). Our own script subtracts the reference crystal's result", "program": "VASP 6.6.1", "known_error": "In our tests on 43 lines of metals it missed the measured shifts by 0.3 eV on average, and Pd's and Pt's in intermetallics were about 0.6 too high."}, "notes": ["A positive shift is a higher binding energy than the reference's. The initial-state part is from the level's depth in the ground state, and the screening part is positive where the hole is screened less well than in the reference. Satellites, vibrations and surfaces are left out.", "The level's depth is from the crystal's own cell, and the screening part from two runs of the supercell with the same settings, with the hole and without. There the hole's atom is a species of its own, and the others may have softer PAW files.", "The reference was calculated at its measured structure."], "caution": "Some of these results are doubtful; see the notes after them.", "structure": {"cell": {"a": 4.276, "b": 4.045, "c": 5.91, "beta": 94.32}, "sites": [["Ge", "1a", 0, 0, 0], ["Ge", "1b", 0.4645, 0.5, 0.4688], ["Te", "1a", 0.9223, 0, 0.5162], ["Se", "1b", 0.3965, 0.5, 0.03]], "relaxed_in": "r²SCAN+rVV10", "starting_structure": "an ordered model of a disordered alloy, made by putting other elements into a structure from the Materials Project or the Crystallography Open Database and relaxing it with the learned potential PET-OMat"}, "values": {"binding_energy_from_the_fermi_level_eV": 573.16, "binding_energy_shift_eV": 0.54, "initial_state_part_eV": -0.1, "screening_part_eV": 0.64, "counted_from": "the Fermi level", "reference_counted_from": "the Fermi level"}, "ground_state": {"method": "r²SCAN+rVV10", "program": "our DFT code", "energy_above_hull_meV_per_atom": 58, "magnetic_order": "none"}, "notes_on_the_results": {"notes": ["The supercell has few carriers with which to screen the hole, and its Fermi level rises by 0.4 eV, so the energy may be too high by up to that much.", "Its levels on this mesh of k-points leave a gap of 0.2 eV, in whose middle the Fermi level is taken to lie.", "The remaining notes are on the crystal's structure and ground state.", "The ground state's bands, in r²SCAN+rVV10, touch or overlap only slightly, and that functional can close a real gap."]}, "run_times": {"this_property": ["VASP, r²SCAN ground state with its core levels, 2 runs: 87 s (3 atoms, 3,757 k-points) and 2.1 min (4 atoms, 2,112 k-points) on 16 vCPUs.", "VASP, r²SCAN ΔSCF core-level binding energy from a ground state and a core-hole run, 2 runs: 3.1 min (32 atoms, 3×3×3 k-mesh) and 10 min (54 atoms, 25 k-points) on 16 vCPUs.", "Together these used 4.5 vCPU-hours.", "Its runs, timed or not, include those on its reference."]}}